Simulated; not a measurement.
{"material": "amorphous Hf₀.₉Lu₀.₁O₁.₉₅ on Si", "family": "amorphous insulators on silicon, germanium and other cubic channels", "design": {"channel": "Si", "host": "Hf", "guest": "Lu", "share": 0.1, "nitrogen": 0}, "what": "one periodic stack of amorphous Hf₀.₉Lu₀.₁O₁.₉₅ and Si(001), with two interfaces", "formula": "Hf34Lu4O90Si88", "method": "A stack is periodic, with two abrupt interfaces on Si(001), and has no native oxide, interlayer, hydrogen or fixed charge. The insulator has just enough extra anions to take the electrons of the faces' cut bonds. The insulator was melted and quenched between the faces by the learned potential PET-MAD, with every mass set to 25 u, under restraints that keep the channel whole, its back bonds free of anions, the anions apart and the film unpolarised. Then r²SCAN relaxed it for up to about eight steps at one k-point, with the channel's inner planes held, and lined up the two sides by the potentials at their atoms. The insulator's edges are medians over 6 cells of the glass alone, which PET-MAD quenched and r²SCAN relaxed. They are from PBE0 with 1/ε∞ of exact exchange, in one snapshot of PET-MAD's zero-point and 300 K vibrations. The channel's edges are HSE06's at r²SCAN's lattice, with the valence edge raised as spin–orbit coupling raises r²SCAN's. The code is our DFT code, but for the channel's lattice and spin–orbit shift and the glass's ε∞, which are VASP's.", "check_against_measurements": {"summary": "This method failed its check, against internal photoemission from one group on 12 channels and photoemission from seven groups on silicon. Between channels, a change in the insulator's conduction edge over the channel's valence edge was 0.68 eV off (root mean square), where 0.5 was allowed and predicting no change gives 0.70. A change of insulator was 0.69 eV off for electrons, against 0.64, and 0.87 for holes, against 0.92. Without silica, both were about twice as far off as predicting no change. Against internal photoemission, the conduction edges of insulators other than silica lay 0.5 eV too low on silicon, on average, and 0.5 eV too high on germanium. Barriers for holes were 0.7 eV too high on average, and Al₂O₃'s and HfO₂'s on silicon 0.9 to 2.3 eV too high. Nine of the alloy channels weren't compared, SiGe among them. The channel's gap, which the barrier for electrons subtracts, is unchecked, as are the density, the permittivity and the bonds.", "properties": {}}, "caveats": ["The potential feels no long-range field, and it sets where the ions near the interface end up, and so the interface's dipole. Melting eight pairs again in r²SCAN moved their mean barriers by up to 0.7 eV, and the standard errors leave that out.", "A stack has a gap if r²SCAN gives it over 0.3 eV at its one k-point. The others are averaged in, and the mean is unsound if they are the majority.", "By our own rule, a cell is partly crystallised if its cations' strongest Bragg peak is over half a perfect crystal's. Glassy ones have 0.15 to 0.4 of it, and some lie between.", "The hybrid's gaps of these glasses can miss those of real films by about 2 eV either way. Silica's is 9.9 eV against a measured 8.9 (Afanas'ev and Stesmans, 2000)."], "against_photoemission": "This very pair wasn't compared. In the check's HfO₂ on Si, the insulator's conduction edge over the channel's valence edge is 0.65 eV below the median of 3 series of measurements (whose values span 0.1 eV), and the barrier for holes is 1.12 eV above the median of 6 series of measurements (whose values span 0.6 eV). In the check's Hf₀.₉Si₀.₁O₂ on Si, the insulator's conduction edge over the channel's valence edge is 0.25 eV below one group's measured value, and the barrier for holes is 0.63 eV above one group's measured value. This design may miss by another amount.", "this_stack": {"electron_barrier_ev": 1.086, "hole_barrier_ev": 3.985, "r2scan_gap_at_one_k_point_ev": 1.11}, "mean_of_all_stacks": {"electron_barrier_ev": 1.432, "hole_barrier_ev": 3.639, "percent_with_a_gap": 100.0}, "partly_crystallised": false, "strongest_bragg_peak_of_the_cations": 0.253, "mean_atom_of_the_channel_faces": {"bonds_to_insulator_anions": 2.0, "bonds_to_insulator_cations": 0.0, "bonds_along_the_face": 0.0, "share_with_under_four_bonds": 0.0}, "largest_force_left_ev_angstrom": 0.119, "quench_ps": 13.8, "structure_from_learned_potential": {"lattice_angstrom": [[10.88, 0.0, 0.0], [0.0, 10.88, 0.0], [0.0, 0.0, 30.473]], "sites_fractional": [["Si", 0.0223, 0.0297, 0.4561], ["Si", 0.2325, 0.236, 0.4473], ["Si", 0.0128, 0.5142, 0.4476], ["Si", 0.2196, 0.7225, 0.4542], ["Si", 0.5248, 0.0152, 0.444], ["Si", 0.7399, 0.2132, 0.4566], ["Si", 0.5372, 0.514, 0.4461], ["Si", 0.7278, 0.7328, 0.4441], ["Si", 0.1223, 0.3738, 0.4026], ["Si", 0.3754, 0.1252, 0.4033], ["Si", 0.123, 0.8757, 0.4091], ["Si", 0.3756, 0.6218, 0.4077], ["Si", 0.644, 0.3688, 0.4051], ["Si", 0.8788, 0.1205, 0.4064], ["Si", 0.6259, 0.874, 0.3987], ["Si", 0.8755, 0.625, 0.4023], ["Si", 0.9969, 0.2488, 0.3586], ["Si", 0.2491, 0.9972, 0.3598], ["Si", 0.0008, 0.7548, 0.3594], ["Si", 0.2513, 0.5, 0.3592], ["Si", 0.5035, 0.2526, 0.3594], ["Si", 0.755, 0.0006, 0.3576], ["Si", 0.4941, 0.7473, 0.3581], ["Si", 0.7543, 0.4984, 0.3574], ["Si", 0.125, 0.125, 0.3124], ["Si", 0.375, 0.375, 0.3124], ["Si", 0.125, 0.625, 0.3124], ["Si", 0.375, 0.875, 0.3124], ["Si", 0.625, 0.125, 0.3124], ["Si", 0.875, 0.375, 0.3124], ["Si", 0.625, 0.625, 0.3124], ["Si", 0.875, 0.875, 0.3124], ["Si", 0.0, 0.0, 0.2678], ["Si", 0.25, 0.25, 0.2678], ["Si", 0.0, 0.5, 0.2678], ["Si", 0.25, 0.75, 0.2678], ["Si", 0.5, 0.0, 0.2678], ["Si", 0.75, 0.25, 0.2678], ["Si", 0.5, 0.5, 0.2678], ["Si", 0.75, 0.75, 0.2678], ["Si", 0.125, 0.375, 0.2231], ["Si", 0.375, 0.125, 0.2231], ["Si", 0.125, 0.875, 0.2231], ["Si", 0.375, 0.625, 0.2231], ["Si", 0.625, 0.375, 0.2231], ["Si", 0.875, 0.125, 0.2231], ["Si", 0.625, 0.875, 0.2231], ["Si", 0.875, 0.625, 0.2231], ["Si", 0.0, 0.25, 0.1785], ["Si", 0.25, 0.0, 0.1785], ["Si", 0.0, 0.75, 0.1785], ["Si", 0.25, 0.5, 0.1785], ["Si", 0.5, 0.25, 0.1785], ["Si", 0.75, 0.0, 0.1785], ["Si", 0.5, 0.75, 0.1785], ["Si", 0.75, 0.5, 0.1785], ["Si", 0.125, 0.125, 0.1339], ["Si", 0.375, 0.375, 0.1339], ["Si", 0.125, 0.625, 0.1339], ["Si", 0.375, 0.875, 0.1339], ["Si", 0.625, 0.125, 0.1339], ["Si", 0.875, 0.375, 0.1339], ["Si", 0.625, 0.625, 0.1339], ["Si", 0.875, 0.875, 0.1339], ["Si", 0.9971, 0.0034, 0.0872], ["Si", 0.244, 0.2554, 0.087], ["Si", 0.0015, 0.5044, 0.0884], ["Si", 0.2471, 0.7497, 0.0868], ["Si", 0.4913, 0.0112, 0.0904], ["Si", 0.7489, 0.2472, 0.0898], ["Si", 0.4976, 0.5058, 0.0893], ["Si", 0.7456, 0.7521, 0.0904], ["Si", 0.1288, 0.3905, 0.04], ["Si", 0.3653, 0.1275, 0.0418], ["Si", 0.1183, 0.8753, 0.0416], ["Si", 0.3787, 0.6291, 0.041], ["Si", 0.6227, 0.3748, 0.0485], ["Si", 0.8682, 0.1278, 0.0413], ["Si", 0.6216, 0.888, 0.0501], ["Si", 0.8684, 0.6265, 0.0458], ["Si", 0.974, 0.2831, 0.0022], ["Si", 0.2576, 0.9826, 0.9956], ["Si", 0.9664, 0.7693, 0.0002], ["Si", 0.289, 0.4852, 0.991], ["Si", 0.4869, 0.2691, 0.0026], ["Si", 0.7556, 0.9766, 0.9983], ["Si", 0.4817, 0.7924, 0.0046], ["Si", 0.7606, 0.4806, 0.0034], ["O", 0.9743, 0.2864, 0.5701], ["O", 0.0523, 0.277, 0.8595], ["O", 0.4628, 0.4371, 0.7714], ["O", 0.873, 0.3764, 0.7809], ["O", 0.4769, 0.454, 0.89], ["O", 0.8279, 0.1303, 0.8073], ["Hf", 0.3582, 0.6087, 0.8874], ["O", 0.2895, 0.3952, 0.8341], ["O", 0.4454, 0.9404, 0.8874], ["Hf", 0.2743, 0.7318, 0.6787], ["Hf", 0.0123, 0.7086, 0.7825], ["O", 0.1399, 0.3205, 0.6672], ["Hf", 0.6074, 0.8523, 0.9052], ["O", 0.6259, 0.6308, 0.4616], ["O", 0.5039, 0.8697, 0.7883], ["O", 0.7852, 0.9608, 0.5785], ["Hf", 0.1166, 0.233, 0.6087], ["O", 0.0036, 0.7073, 0.9534], ["O", 0.9599, 0.7755, 0.5731], ["O", 0.2054, 0.0178, 0.9457], ["Hf", 0.7468, 0.3215, 0.6583], ["O", 0.6878, 0.5368, 0.9618], ["O", 0.8661, 0.381, 0.9867], ["Hf", 0.6321, 0.5471, 0.5937], ["O", 0.0318, 0.0675, 0.593], ["O", 0.5953, 0.4481, 0.6485], ["O", 0.7939, 0.817, 0.882], ["O", 0.2609, 0.7582, 0.8988], ["O", 0.5348, 0.6834, 0.8878], ["Hf", 0.0504, 0.4588, 0.7026], ["O", 0.0292, 0.964, 0.8797], ["O", 0.947, 0.0605, 0.7112], ["O", 0.0405, 0.6833, 0.8437], ["O", 0.1303, 0.133, 0.463], ["O", 0.8476, 0.6432, 0.765], ["Hf", 0.0145, 0.6906, 0.6317], ["O", 0.5138, 0.1884, 0.8695], ["O", 0.2258, 0.1213, 0.867], ["O", 0.8419, 0.545, 0.8858], ["O", 0.2719, 0.9992, 0.5454], ["O", 0.4861, 0.941, 0.4873], ["Hf", 0.931, 0.6957, 0.8943], ["O", 0.783, 0.8027, 0.4875], ["Hf", 0.4998, 0.5116, 0.7008], ["Hf", 0.4121, 0.3491, 0.536], ["O", 0.0482, 0.1547, 0.7824], ["O", 0.7946, 0.1705, 0.6224], ["O", 0.3462, 0.6204, 0.7317], ["Hf", 0.7812, 0.7106, 0.7021], ["O", 0.7674, 0.4094, 0.5987], ["Lu", 0.8043, 0.9974, 0.6619], ["O", 0.2295, 0.0699, 0.7367], ["Hf", 0.9079, 0.4595, 0.5557], ["O", 0.7773, 0.601, 0.5535], ["Hf", 0.4926, 0.3519, 0.8351], ["Hf", 0.5489, 0.2426, 0.7436], ["O", 0.6414, 0.5176, 0.8302], ["Hf", 0.6559, 0.5205, 0.8978], ["O", 0.2635, 0.2678, 0.5752], ["Hf", 0.7185, 0.4878, 0.774], ["O", 0.6906, 0.9994, 0.9492], ["O", 0.6094, 0.9496, 0.66], ["Hf", 0.0622, 0.1374, 0.9041], ["O", 0.5915, 0.0763, 0.775], ["Hf", 0.7839, 0.7901, 0.5507], ["O", 0.0375, 0.223, 0.9594], ["Lu", 0.8582, 0.3046, 0.8479], ["O", 0.9508, 0.4641, 0.4924], ["Hf", 0.3418, 0.7943, 0.7778], ["Hf", 0.281, 0.4938, 0.7771], ["Hf", 0.5532, 0.9542, 0.7266], ["O", 0.2908, 0.3032, 0.489], ["Hf", 0.256, 0.9305, 0.8859], ["O", 0.7184, 0.1699, 0.7083], ["O", 0.2027, 0.3347, 0.7515], ["O", 0.2904, 0.93, 0.8189], ["O", 0.118, 0.6144, 0.462], ["O", 0.1524, 0.593, 0.6724], ["O", 0.5051, 0.4317, 0.4881], ["O", 0.3689, 0.8823, 0.9875], ["O", 0.2449, 0.7736, 0.5042], ["O", 0.4159, 0.3422, 0.6994], ["O", 0.4743, 0.4923, 0.5709], ["O", 0.5718, 0.7797, 0.9628], ["Hf", 0.8585, 0.9843, 0.8477], ["O", 0.3966, 0.1999, 0.7977], ["O", 0.9202, 0.5821, 0.6819], ["O", 0.5649, 0.2135, 0.962], ["O", 0.6867, 0.6856, 0.6424], ["O", 0.7944, 0.214, 0.5072], ["O", 0.902, 0.8167, 0.6645], ["O", 0.8631, 0.8747, 0.9875], ["O", 0.5889, 0.7527, 0.5677], ["O", 0.3845, 0.3697, 0.9866], ["O", 0.1677, 0.8011, 0.6301], ["O", 0.9767, 0.002, 0.5077], ["Lu", 0.4063, 0.8423, 0.5333], ["O", 0.4575, 0.113, 0.7065], ["Hf", 0.8714, 0.2044, 0.7486], ["O", 0.6455, 0.305, 0.7989], ["Hf", 0.2854, 0.2078, 0.6997], ["O", 0.4271, 0.919, 0.5994], ["O", 0.7059, 0.3342, 0.8927], ["O", 0.7253, 0.8742, 0.7244], ["O", 0.0209, 0.5366, 0.5952], ["O", 0.6219, 0.1215, 0.4593], ["Hf", 0.6581, 0.161, 0.9101], ["Hf", 0.0733, 0.9931, 0.751], ["Hf", 0.8669, 0.1233, 0.5604], ["O", 0.1001, 0.5512, 0.7598], ["O", 0.9032, 0.3339, 0.6943], ["O", 0.8617, 0.1349, 0.8924], ["O", 0.9579, 0.8932, 0.7945], ["O", 0.2762, 0.5403, 0.9418], ["O", 0.6316, 0.6152, 0.7303], ["O", 0.4909, 0.2004, 0.56], ["Hf", 0.3655, 0.0951, 0.5876], ["O", 0.393, 0.8521, 0.7124], ["O", 0.656, 0.3872, 0.7199], ["Lu", 0.0984, 0.9128, 0.5556], ["O", 0.6615, 0.0044, 0.8624], ["Hf", 0.5428, 0.8066, 0.6295], ["Hf", 0.4824, 0.0401, 0.827], ["Hf", 0.1968, 0.2333, 0.8145], ["O", 0.2567, 0.1212, 0.6414], ["O", 0.1558, 0.8067, 0.7463], ["O", 0.3208, 0.6442, 0.8193], ["O", 0.4323, 0.6655, 0.6525]]}, "structure_after_r2scan": {"lattice_angstrom": [[10.88, 0.0, 0.0], [0.0, 10.88, 0.0], [0.0, 0.0, 30.473]], "sites_fractional": [["Si", 0.0217, 0.0329, 0.4524], ["Si", 0.2285, 0.2394, 0.4435], ["Si", 0.0088, 0.5137, 0.4448], ["Si", 0.212, 0.7235, 0.4518], ["Si", 0.5225, 0.0178, 0.4408], ["Si", 0.7363, 0.2146, 0.4544], ["Si", 0.5343, 0.5183, 0.4445], ["Si", 0.7253, 0.7355, 0.4414], ["Si", 0.1184, 0.3756, 0.4001], ["Si", 0.3727, 0.1276, 0.4019], ["Si", 0.1208, 0.877, 0.4074], ["Si", 0.3719, 0.6241, 0.4075], ["Si", 0.6406, 0.3709, 0.4049], ["Si", 0.876, 0.1229, 0.405], ["Si", 0.6246, 0.8768, 0.3969], ["Si", 0.8725, 0.6261, 0.4011], ["Si", 0.9955, 0.2483, 0.3571], ["Si", 0.2489, 0.9975, 0.3586], ["Si", 0.9998, 0.754, 0.3583], ["Si", 0.2508, 0.501, 0.3582], ["Si", 0.5034, 0.253, 0.3586], ["Si", 0.755, 0.0013, 0.3563], ["Si", 0.4933, 0.7469, 0.3575], ["Si", 0.7525, 0.4975, 0.3567], ["Si", 0.125, 0.125, 0.3124], ["Si", 0.375, 0.375, 0.3124], ["Si", 0.125, 0.625, 0.3124], ["Si", 0.375, 0.875, 0.3124], ["Si", 0.625, 0.125, 0.3124], ["Si", 0.875, 0.375, 0.3124], ["Si", 0.625, 0.625, 0.3124], ["Si", 0.875, 0.875, 0.3124], ["Si", 0.0, 0.0, 0.2678], ["Si", 0.25, 0.25, 0.2678], ["Si", 0.0, 0.5, 0.2678], ["Si", 0.25, 0.75, 0.2678], ["Si", 0.5, 0.0, 0.2678], ["Si", 0.75, 0.25, 0.2678], ["Si", 0.5, 0.5, 0.2678], ["Si", 0.75, 0.75, 0.2678], ["Si", 0.125, 0.375, 0.2231], ["Si", 0.375, 0.125, 0.2231], ["Si", 0.125, 0.875, 0.2231], ["Si", 0.375, 0.625, 0.2231], ["Si", 0.625, 0.375, 0.2231], ["Si", 0.875, 0.125, 0.2231], ["Si", 0.625, 0.875, 0.2231], ["Si", 0.875, 0.625, 0.2231], ["Si", 0.0, 0.25, 0.1785], ["Si", 0.25, 0.0, 0.1785], ["Si", 0.0, 0.75, 0.1785], ["Si", 0.25, 0.5, 0.1785], ["Si", 0.5, 0.25, 0.1785], ["Si", 0.75, 0.0, 0.1785], ["Si", 0.5, 0.75, 0.1785], ["Si", 0.75, 0.5, 0.1785], ["Si", 0.125, 0.125, 0.1339], ["Si", 0.375, 0.375, 0.1339], ["Si", 0.125, 0.625, 0.1339], ["Si", 0.375, 0.875, 0.1339], ["Si", 0.625, 0.125, 0.1339], ["Si", 0.875, 0.375, 0.1339], ["Si", 0.625, 0.625, 0.1339], ["Si", 0.875, 0.875, 0.1339], ["Si", 0.9993, 0.0001, 0.0876], ["Si", 0.2477, 0.2527, 0.0864], ["Si", 0.005, 0.501, 0.0878], ["Si", 0.251, 0.745, 0.0873], ["Si", 0.4949, 0.008, 0.0902], ["Si", 0.7507, 0.2452, 0.0897], ["Si", 0.5005, 0.5028, 0.0889], ["Si", 0.7479, 0.7491, 0.0901], ["Si", 0.1337, 0.3865, 0.0385], ["Si", 0.371, 0.124, 0.041], ["Si", 0.1207, 0.8677, 0.0431], ["Si", 0.3809, 0.6246, 0.0399], ["Si", 0.6258, 0.3723, 0.0474], ["Si", 0.8713, 0.1239, 0.0415], ["Si", 0.6238, 0.8842, 0.0492], ["Si", 0.8703, 0.6216, 0.0453], ["Si", 0.9788, 0.2767, 0.0023], ["Si", 0.2608, 0.9735, 0.9989], ["Si", 0.9723, 0.7613, 0.0004], ["Si", 0.2963, 0.4784, 0.9894], ["Si", 0.4946, 0.2638, 0.0011], ["Si", 0.7637, 0.9693, 0.9988], ["Si", 0.4843, 0.7875, 0.0039], ["Si", 0.7667, 0.4742, 0.0025], ["O", 0.9664, 0.2821, 0.5689], ["O", 0.0679, 0.2608, 0.8596], ["O", 0.4639, 0.4109, 0.7674], ["O", 0.8713, 0.3654, 0.7774], ["O", 0.4917, 0.4395, 0.8888], ["O", 0.8598, 0.1224, 0.8056], ["Hf", 0.3702, 0.5891, 0.8839], ["O", 0.3096, 0.3852, 0.8348], ["O", 0.4722, 0.9364, 0.8916], ["Hf", 0.2642, 0.7167, 0.68], ["Hf", 0.0099, 0.6884, 0.7818], ["O", 0.1235, 0.3124, 0.6668], ["Hf", 0.6259, 0.837, 0.9065], ["O", 0.6219, 0.6364, 0.4596], ["O", 0.5077, 0.8539, 0.7899], ["O", 0.7802, 0.9553, 0.5768], ["Hf", 0.1123, 0.2306, 0.6054], ["O", 0.0112, 0.6983, 0.9534], ["O", 0.9567, 0.7743, 0.5702], ["O", 0.2002, 0.0034, 0.9495], ["Hf", 0.7323, 0.3108, 0.6528], ["O", 0.6997, 0.5283, 0.9587], ["O", 0.8717, 0.3744, 0.9855], ["Hf", 0.625, 0.5438, 0.5895], ["O", 0.0325, 0.0647, 0.5883], ["O", 0.5854, 0.4425, 0.6438], ["O", 0.8066, 0.801, 0.8829], ["O", 0.2831, 0.7486, 0.8917], ["O", 0.5495, 0.6696, 0.8852], ["Hf", 0.0258, 0.4492, 0.6996], ["O", 0.0278, 0.9494, 0.8809], ["O", 0.9053, 0.0596, 0.718], ["O", 0.0517, 0.665, 0.842], ["O", 0.1276, 0.1374, 0.4615], ["O", 0.8474, 0.6215, 0.7583], ["Hf", 0.0093, 0.685, 0.6279], ["O", 0.5338, 0.1764, 0.8679], ["O", 0.2428, 0.109, 0.8765], ["O", 0.8529, 0.5355, 0.8811], ["O", 0.2682, 0.998, 0.5401], ["O", 0.4822, 0.9391, 0.4832], ["Hf", 0.9452, 0.6842, 0.8936], ["O", 0.7828, 0.8042, 0.4851], ["Hf", 0.4926, 0.4875, 0.6982], ["Hf", 0.4008, 0.3586, 0.5327], ["O", 0.1077, 0.088, 0.7941], ["O", 0.7905, 0.161, 0.6193], ["O", 0.3341, 0.5732, 0.7218], ["Hf", 0.7718, 0.6958, 0.6974], ["O", 0.7555, 0.4012, 0.5933], ["Lu", 0.7892, 0.9903, 0.6604], ["O", 0.1709, 0.0343, 0.7096], ["Hf", 0.9009, 0.4533, 0.5519], ["O", 0.7748, 0.5983, 0.5511], ["Hf", 0.5089, 0.338, 0.8337], ["Hf", 0.5272, 0.2245, 0.7399], ["O", 0.6423, 0.4919, 0.8261], ["Hf", 0.6688, 0.5098, 0.8955], ["O", 0.2515, 0.2718, 0.5689], ["Hf", 0.7159, 0.4758, 0.7687], ["O", 0.701, 0.9892, 0.9489], ["O", 0.5931, 0.9379, 0.6601], ["Hf", 0.0694, 0.1188, 0.9064], ["O", 0.6033, 0.0589, 0.7708], ["Hf", 0.779, 0.7865, 0.5477], ["O", 0.0394, 0.2141, 0.959], ["Lu", 0.8796, 0.2967, 0.8464], ["O", 0.9463, 0.4591, 0.4891], ["Hf", 0.3338, 0.7929, 0.7851], ["Hf", 0.2793, 0.4696, 0.7745], ["Hf", 0.5435, 0.9311, 0.7271], ["O", 0.2881, 0.3153, 0.4833], ["Hf", 0.2903, 0.9247, 0.8948], ["O", 0.6806, 0.1574, 0.6985], ["O", 0.2172, 0.2969, 0.7559], ["O", 0.3154, 0.9342, 0.8257], ["O", 0.1131, 0.6135, 0.4605], ["O", 0.13, 0.5871, 0.6723], ["O", 0.5062, 0.4396, 0.488], ["O", 0.3719, 0.8765, 0.9828], ["O", 0.2331, 0.7767, 0.5023], ["O", 0.4134, 0.313, 0.6936], ["O", 0.461, 0.5001, 0.5694], ["O", 0.5746, 0.7665, 0.962], ["Hf", 0.8692, 0.9707, 0.847], ["O", 0.4108, 0.1797, 0.8002], ["O", 0.8993, 0.5638, 0.6727], ["O", 0.5774, 0.2098, 0.9607], ["O", 0.6758, 0.6819, 0.6379], ["O", 0.793, 0.2144, 0.5051], ["O", 0.8959, 0.8079, 0.6633], ["O", 0.8704, 0.8674, 0.9867], ["O", 0.5845, 0.7477, 0.5627], ["O", 0.3923, 0.3632, 0.9834], ["O", 0.1659, 0.7875, 0.6294], ["O", 0.9736, 0.0011, 0.5039], ["Lu", 0.4031, 0.8395, 0.5284], ["O", 0.423, 0.0833, 0.7146], ["Hf", 0.8105, 0.1999, 0.748], ["O", 0.655, 0.2787, 0.79], ["Hf", 0.2651, 0.1841, 0.6976], ["O", 0.4369, 0.9296, 0.5912], ["O", 0.7178, 0.3242, 0.888], ["O", 0.7142, 0.8551, 0.7213], ["O", 0.0169, 0.5331, 0.5897], ["O", 0.6187, 0.1222, 0.4583], ["Hf", 0.6737, 0.1523, 0.9101], ["Hf", 0.047, 0.9792, 0.7502], ["Hf", 0.8652, 0.1177, 0.5571], ["O", 0.0953, 0.5248, 0.7578], ["O", 0.8796, 0.3193, 0.6924], ["O", 0.8692, 0.1284, 0.8914], ["O", 0.9385, 0.8647, 0.794], ["O", 0.2861, 0.5334, 0.9393], ["O", 0.6234, 0.5991, 0.7259], ["O", 0.4848, 0.211, 0.5544], ["Hf", 0.3629, 0.0994, 0.5801], ["O", 0.3795, 0.8263, 0.7201], ["O", 0.6498, 0.3715, 0.7163], ["Lu", 0.0964, 0.9072, 0.549], ["O", 0.6782, 0.9898, 0.8604], ["Hf", 0.5321, 0.8037, 0.6237], ["Hf", 0.5038, 0.024, 0.8271], ["Hf", 0.2185, 0.2099, 0.8213], ["O", 0.2619, 0.1278, 0.6344], ["O", 0.1493, 0.7922, 0.7526], ["O", 0.3286, 0.6252, 0.8143], ["O", 0.4175, 0.6757, 0.6478]]}, "definitions": "The barrier for holes is the channel's valence edge less the insulator's, and that for electrons is the insulator's conduction edge less the channel's. By our own rule, the glass's valence edge passes over one filled level for every 20 anions, which in oxides usually puts it 0.2 to 0.7 eV under the highest, and with nitrogen can put it further. Its conduction edge passes over up to as many empty levels that are spread over fewer than ten atoms.", "run_times": ["r²SCAN and HSE06 on the channel's crystal in our DFT code (8 atoms): 26 s on 16 vCPUs (Intel Xeon).", "melt, quench and vibrations of the glass with PET-MAD, 6 runs (106 atoms): 2,102 to 2,278 s each on 4 vCPUs (AMD EPYC).", "r²SCAN relaxation of the glass in our DFT code, 6 runs (106 atoms): 373 to 878 s each on 16 vCPUs (AMD EPYC, Intel Xeon).", "levels of the glass in our DFT code, once with HSE06 and twice with dielectric-dependent PBE0, 6 runs (106 atoms): 499 to 894 s each on 16 vCPUs (AMD EPYC, Intel Xeon).", "melt and quench of the insulator on the channel with PET-MAD, 10 runs (216 atoms): 891 to 3,690 s each on 16 vCPUs (AMD EPYC).", "r²SCAN relaxation of the stack in our DFT code, 10 runs (216 atoms): 220 to 406 s each on 16 vCPUs (Intel Xeon)."]}